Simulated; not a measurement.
{"formula": "Mo2SeS3", "space_group": "P3m1", "property": "piezoelectric response", "method": {"name": "r²SCAN+rVV10, from the Berry phases and stresses of strained cells, the Born charges and the vibrations at Γ, at 0 K, with the response to a field in r²SCAN", "program": "dft", "known_error": "In our tests of r²SCAN on three crystals like wurtzite, d₃₃ was 2 to 20% from the measured one, and a soft crystal's coefficients, or those whose electrons' and atoms' parts largely cancel, can be much further off."}, "notes": ["The coefficients are the independent ones of one domain, in Voigt's notation, with x along a and y in the plane of a and b. e is for a held strain, and d for a free crystal."], "caution": "Some of these results are doubtful; see the notes after them.", "structure": {"cell": {"a": 3.205, "c": 12.595}, "sites": [["Mo", "1a", 0, 0, 0], ["Mo", "1b", "1/3", "2/3", 0.4899], ["Se", "1a", 0, 0, 0.6252], ["S", "1a", 0, 0, 0.3682], ["S", "1b", "1/3", "2/3", 0.1228], ["S", "1b", "1/3", "2/3", 0.8773]], "relaxed_in": "r²SCAN+rVV10", "starting_structure": "a calculated one from the Materials Project"}, "values": {"largest_longitudinal_e_C_per_m2": 0.13, "largest_longitudinal_d_pC_per_N": 2.6, "largest_shear_d_pC_per_N": 2.0, "size_of_hydrostatic_d_pC_per_N": 2.5, "largest_longitudinal_g_mV_m_per_N": 48.0, "largest_thickness_coupling_k2_percent": 0.6, "largest_shear_thickness_coupling_k2_percent": 0.3, "largest_clamped_film_e31f_C_per_m2": 0.01, "largest_harvesting_figure_GPa": 0.0, "e_C_per_m2": {"e15": -0.03, "e22": 0.0, "e31": -0.01, "e33": -0.13}, "d_pC_per_N": {"d15": -1.8, "d22": 0.0, "d31": 0.1, "d33": -2.6}, "elastic_constants_GPa": {"C11": 220, "C12": 56.4, "C13": 10.9, "C33": 48.9, "C44": 15.4, "C14": -0.1}}, "ground_state": {"method": "r²SCAN+rVV10", "program": "dft", "energy_above_hull_meV_per_atom": 7, "magnetic_order": "none"}, "notes_on_the_results": {"notes": ["The longitudinal e is largest in size along c, at −0.13 C/m². Of that, −0.05 comes from the electrons with the atoms held, and −0.08 from the atoms' shifts, to which the vibration at 296 cm⁻¹ (60% Se, 21% Mo and 19% S, by kinetic energy) gives −0.09.", "A plate's most nearly longitudinal thickness vibration has a coupling k² of up to 0.6%, with the plate's normal along c. Along it, the static permittivity with the cell held is 6.1, and the stiffness against stretching is 49 GPa. A shear thickness vibration's k² is up to 0.3%, with the normal along (x, y, z) = (0.00, 0.48, 0.88). Its motion is along (x, y, z) = (0.00, −0.40, 0.92), with an e of 0.09 C/m² in size and a stiffness at zero field of 36.5 GPa. The static permittivity along that normal is 8.2.", "In a film that its substrate holds in the plane, the transverse coefficient e₃₁,f, which is the charge on its faces for a stretch in the plane, is up to 0.01 C/m² in size, with the film's normal along (x, y, z) = (0.01, 0.00, 1.00). The harvesting figure e₃₁,f²/ε is under 0.1 GPa.", "In size, the largest longitudinal d is 2.6 pC/N, along c. The largest voltage coefficient g of a plate with electrodes on its faces, which is d over the free crystal's permittivity, both along its normal, is 48.0 mV m/N, along c. The largest shear coefficient of any cut is 2.0 pC/N in size, with the field along (x, y, z) = (0.00, 0.81, 0.58), and the shear in a plane that contains the field. The hydrostatic coefficient, which is the polarisation that an equal pressure on all sides gives, is 2.5 pC/N in size. For a field along the polar axis, in whichever sense gives the larger result, the least of the three principal strain coefficients is −0.1 pC/N. That is no further from zero than its error of 0.8 pC/N, so its sign isn't settled.", "The remaining notes are on the crystal's structure and ground state.", "An estimate puts this formula's other structure higher. It rests on a stored DFT result in the DFT code's r²SCAN, shifted by a fit to the scale of the DFT code's r²SCAN+rVV10. Only the shift depends on a structure that a learned potential relaxed.", "At its size, the gap in r²SCAN+rVV10 is typically 20 to 40% too narrow, by our tests, and can be under half the real one."]}, "run_times": {"this_property": ["r²SCAN+rVV10 finite-difference Γ-point phonons with their ground state (6 atoms, 225 k-points): 95 s on 4 vCPUs (Intel Xeon Platinum 8488C).", "r²SCAN DFPT permittivity and Born charges with their ground state (6 atoms, 225 k-points, 225-point k-mesh for the density and further k-points of its own for the field's response): 22 s on 4 vCPUs (AMD EPYC 9R45).", "r²SCAN+rVV10 single point with Berry-phase polarisation, 5 runs (6 atoms, 300 k-points): 27 to 72 s each on 4 vCPUs, summing to 3.8 min.", "Together these used 23 vCPU-minutes."]}}